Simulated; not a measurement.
{"title": "AsH₃(g) → AsH₂* + H*, at an adatom and the nearest rest atom (bare Ga and bare Ga) on GaN(0001)-2×2 with Ga adatoms", "sort": "dissociative adsorption", "process": "epitaxy on GaN from the vapour, or its doping, pretreatment or contamination", "equation": "AsH₃(g) → AsH₂* + H*", "surface": "GaN(0001)-2×2 with Ga adatoms: the face that ends in Ga, with one adatom over a second-layer atom (the T4 site) and one rest atom in each 2×2 unit. It is clean. The site is an adatom and the nearest rest atom (Ga and Ga), which are bare. In the equation, * marks a group on the surface.", "molecules": ["arsine"], "series": [{"series": "dissociative adsorption, as the reaction changes (crystal: GaN; face: (0001)-2×2 with metal adatoms; cover of the other sites: none; at an adatom and the nearest rest atom (bare Ga and bare Ga))", "what_changes": "the reaction", "here": "AsH₃(g) → AsH₂* + H*"}, {"series": "dissociative adsorption, as the crystal changes (reaction: AsH₃(g) → AsH₂* + H*; face: (0001)-2×2 with metal adatoms; cover of the other sites: none; site: an adatom and the nearest rest atom)", "what_changes": "the crystal", "here": "GaN, at an adatom and the nearest rest atom (bare Ga and bare Ga)"}, {"series": "dissociative adsorption, as the face changes (reaction: AsH₃(g) → AsH₂* + H*; crystal: GaN; cover of the other sites: none)", "what_changes": "the face", "here": "(0001)-2×2 with metal adatoms, at an adatom and the nearest rest atom (bare Ga and bare Ga)"}], "method": {"slab": "The slab has 8 atomic layers, and was built at the bulk's r²SCAN+rVV10 lattice constants. Its lowest two layers are held, as is the underside's ending of H on three dangling bonds in four and BF₃ on the fourth. The top's reconstruction and cover were chosen, and weren't tested against others. For this record DFT relaxed all but the 45 held atoms of the slab's 120 (Ga₅₁B₃N₄₈H₉F₉), in a periodic cell of 11.01 by 11.01 Å at 120° (1.05 nm²) that is 30 Å high.", "dft": "Plane-wave PAW DFT in our DFT code, with a cutoff of 570 eV (around which the plane waves fade out), a 2×2 mesh of k-points shifted from Γ by 0.5 and 0.5 of a step, Gaussian smearing of 0.02 eV and a dipole correction. Each gas is one molecule in a box, at the same cutoff. Structures were converged on r²SCAN+rVV10's own forces, to 0.03 eV/Å unless a doubt says otherwise, by our optimiser, in which a learned potential only chooses the next point. Each energy is then a single point with a search for lower electronic states, magnetic ones included. The values in HSE06-D3(BJ), rev-vdW-DF2 and RPBE are such single points on r²SCAN+rVV10's structures, and not those methods' own minima or saddles. RPBE has no dispersion term, so can put a state that dispersion binds, as it does a large adsorbed molecule, far too high.", "search": "Paths were searched with the potential PET-MAD (PET-MAD-S 1.6, learned from r²SCAN without spin), with D3(BJ) added. From 2 choices of reacting atoms it relaxed 112 poses with the bonds half made, tried to climb from 18 of them to saddles, and drove the bonds from 10 other starts, and found 14 paths, repeats included. The choices were of these sorts: AsH₂ goes to the Ga adatom and H to the Ga rest atom; AsH₂ goes to the Ga rest atom and H to the Ga adatom. 3 of the lowest paths were then tried in DFT. The record gives one that runs downhill from the gas if there is one, and otherwise the lowest, preferring those without side reactions. Each saddle has a negative curvature in DFT, and was followed down on both sides. A lower path, or another reaction altogether, may exist. Any barrier between the gas and the path's start wasn't searched for in DFT.", "zero_point_terms": "They are harmonic, from the vibrations of 12 atoms at and around the reacting bonds, with all the others held. Each is for r²SCAN+rVV10's own states, and needn't suit a method whose value is between others.", "warnings": "The optimiser's points go through the program's interface for dynamics, which can warn of a trajectory's energy whenever the search jumps to an unrelated structure. A real change of electronic state at a given structure shows against its single point, and is then listed as a doubt."}, "known_errors": ["This sort of step missed our check against measurements. Against 3 measured activation energies of hydrides' and HCl's sticking on Si(001) and Ge(001), with zero-point terms added and the lowest of our mechanisms for each, r²SCAN+rVV10 was off by 0.33 eV on average (98% of their mean size), and too low in each. On the same structures the error was 0.26 eV (77%) in HSE06-D3(BJ), 0.21 eV (62%) in rev-vdW-DF2, 0.19 eV (57%) in RPBE. An apparent activation energy of sticking is only a rough measure of the saddle's energy from the gas.", "In 94 random steps of this kind, a second search with two to four times the tries found a path more than 0.1 eV lower, or one with no barrier, in 6, where barriers averaged 1.0 eV. Six slower ones hadn't ended, and neither search can find a mechanism that wasn't among its routes.", "On our structures, mostly of non-metals, VASP's single points repeated 133 of r²SCAN+rVV10's barriers to 0.008 eV on average (1% of their mean size), and 159 reaction energies to 0.012 eV (1%). A finer k-mesh moved such values by under 0.01 eV on average (under 1%), and by 0.17 eV at most.", "Energies are electronic ones, extrapolated to no smearing, with no zero-point, thermal or entropy terms and no spin–orbit coupling. They hold for this slab and coverage, and the slab's size wasn't varied for this case."], "reacting_bonds": {"site_and_mechanism": "AsH₂ goes to the Ga rest atom and H to the Ga adatom", "bonds_to_form": ["As121–Ga3", "H122–Ga119"], "bonds_to_break": ["As121–H122"]}, "outcome": "One saddle was found on the path.", "values": [{"quantity": "barrier", "definition": "The energy of the saddle less that of the path's start.", "eV": {"r²SCAN+rVV10": 0.56, "HSE06-D3(BJ)": 0.6, "rev-vdW-DF2": 0.52, "RPBE": 0.56}, "agreement": "The slab's 3 methods with dispersion span 0.08 eV, or 14% of r²SCAN+rVV10's value.", "zero_point_term_to_add_eV": {"r²SCAN+rVV10": -0.12}}, {"quantity": "saddle's energy from the gas", "definition": "The energy of the saddle less that of the reactants apart. It's negative where the saddle lies below the gas's level.", "eV": {"r²SCAN+rVV10": -0.53, "HSE06-D3(BJ)": -0.69, "rev-vdW-DF2": -0.34, "RPBE": 0.32}, "agreement": "The slab's 3 methods with dispersion agree on the sign, and span 0.35 eV, or 66% of r²SCAN+rVV10's value. RPBE, without dispersion, has the opposite sign to r²SCAN+rVV10.", "zero_point_term_to_add_eV": {"r²SCAN+rVV10": -0.04}}, {"quantity": "reverse barrier", "definition": "The energy of the saddle less that of the path's end.", "eV": {"r²SCAN+rVV10": 1.29, "HSE06-D3(BJ)": 1.34, "rev-vdW-DF2": 1.26, "RPBE": 1.26}, "agreement": "The slab's 3 methods with dispersion span 0.08 eV, or 6% of r²SCAN+rVV10's value.", "zero_point_term_to_add_eV": {"r²SCAN+rVV10": -0.08}}, {"quantity": "adsorption energy", "definition": "The energy of the path's start less that of the reactants apart. It's negative where the gas binds, before it reacts. Only places near the reacting sites were searched.", "eV": {"r²SCAN+rVV10": -1.09, "HSE06-D3(BJ)": -1.29, "rev-vdW-DF2": -0.85, "RPBE": -0.24}, "agreement": "The slab's 3 methods with dispersion agree on the sign, and span 0.44 eV, or 40% of r²SCAN+rVV10's value. RPBE, without dispersion, has the same sign as r²SCAN+rVV10.", "zero_point_term_to_add_eV": {"r²SCAN+rVV10": 0.08}}, {"quantity": "reaction energy", "definition": "The energy of the path's end less that of the reactants apart. It's negative where the step releases energy. The product is the minimum in which this path ends, and may not be the lowest.", "eV": {"r²SCAN+rVV10": -1.82, "HSE06-D3(BJ)": -2.03, "rev-vdW-DF2": -1.6, "RPBE": -0.94}, "agreement": "The slab's 3 methods with dispersion agree on the sign, and span 0.43 eV, or 24% of r²SCAN+rVV10's value. RPBE, without dispersion, has the same sign as r²SCAN+rVV10.", "zero_point_term_to_add_eV": {"r²SCAN+rVV10": 0.04}}], "rate_constants": {"about": "log₁₀ of rates in s⁻¹ over one saddle at one site, by harmonic transition-state theory. Each takes its method's energies, and r²SCAN+rVV10's quantum vibrations of the atoms that the zero-point terms cover, with those under 50 cm⁻¹ raised to that. The spread is that of the methods with dispersion. It isn't the whole error, since tunnelling, other paths, anharmonic motion and the other atoms' entropy are left out. None is given where a barrier is too low for the theory, or from a molecule that the method binds by under 3kT. They haven't been checked against measurements, and aren't rates of growth or etching.", "tables": [{"of": "From the gas over the saddle. It's for a free site and an ideal gas at 1 Torr, and holds while adsorbed molecules mostly desorb again. None is given where they would mostly fill the site.", "rates": [{"celsius": 700, "log10_per_second": {"r²SCAN+rVV10": null, "HSE06-D3(BJ)": null, "rev-vdW-DF2": 3.8, "RPBE": 0.5}}, {"celsius": 900, "log10_per_second": {"r²SCAN+rVV10": 4.5, "HSE06-D3(BJ)": null, "rev-vdW-DF2": 3.7, "RPBE": 0.9}}, {"celsius": 1100, "log10_per_second": {"r²SCAN+rVV10": 4.3, "HSE06-D3(BJ)": null, "rev-vdW-DF2": 3.6, "RPBE": 1.2}}]}, {"of": "From the path's start over the saddle. The molecule can desorb instead, so this doesn't rank gases by how readily they react.", "rates": [{"celsius": 700, "log10_per_second": {"r²SCAN+rVV10": 10.4, "HSE06-D3(BJ)": 10.2, "rev-vdW-DF2": 10.6, "RPBE": null}, "spread_in_decades": 0.4}, {"celsius": 900, "log10_per_second": {"r²SCAN+rVV10": 10.8, "HSE06-D3(BJ)": 10.7, "rev-vdW-DF2": 11.0, "RPBE": null}, "spread_in_decades": 0.3}, {"celsius": 1100, "log10_per_second": {"r²SCAN+rVV10": 11.1, "HSE06-D3(BJ)": 11.0, "rev-vdW-DF2": 11.3, "RPBE": null}, "spread_in_decades": 0.3}]}, {"of": "Backwards from the path's end over the saddle.", "rates": [{"celsius": 700, "log10_per_second": {"r²SCAN+rVV10": 6.6, "HSE06-D3(BJ)": 6.3, "rev-vdW-DF2": 6.8, "RPBE": 6.8}, "spread_in_decades": 0.5}, {"celsius": 900, "log10_per_second": {"r²SCAN+rVV10": 7.7, "HSE06-D3(BJ)": 7.5, "rev-vdW-DF2": 7.8, "RPBE": 7.9}, "spread_in_decades": 0.3}, {"celsius": 1100, "log10_per_second": {"r²SCAN+rVV10": 8.5, "HSE06-D3(BJ)": 8.3, "rev-vdW-DF2": 8.6, "RPBE": 8.6}, "spread_in_decades": 0.3}]}]}, "states": {"about": "All of these are r²SCAN+rVV10's, unless a key names another method. An atom's number is its place in the cell, and a bonded neighbour is any atom within about 1.3 times the sum of the covalent radii, which at a saddle can be a mere contact. Energies count from the surface before the step, with any arriving gas far away. An imaginary wavenumber is from DFT's curvature along a direction that the optimiser's model gave, so its size is a lower limit. Stiff vibrations are the harmonic ones above 1300 cm⁻¹, of the atoms around the reacting bonds alone. A slab's gap and edges are those of the whole thin slab at its k-points, surface states and underside included, so they aren't the material's own. Those points omit Γ, so they can overstate even the slab's gap, and serve only to compare states. Where a molecule has no bound empty level, its LUMO is a state of its box. The dipole is the whole cell's, and is positive where its positive end is on top.", "in_order": [{"state": "the surface before the step", "is": "a minimum", "bonded_neighbours_Å": {"Ga3": "N17 1.89, N13 1.89, N15 1.89", "Ga119": "Ga4 2.45, Ga6 2.45, Ga1 2.45"}, "bader_charges_e": {"Ga3": 1.59, "Ga119": 0.02}, "gap_eV": {"r²SCAN+rVV10": 1.21, "HSE06-D3(BJ)": 1.7}, "band_edges_from_the_vacuum_eV": {"r²SCAN+rVV10": {"highest_filled": -4.92, "lowest_empty": -3.71}, "HSE06-D3(BJ)": {"highest_filled": -5.01, "lowest_empty": -3.32}}, "dipole_e_Å": 1.11}, {"state": "the arriving gas", "is": "a molecule of AsH₃", "lengths_Å": {"As121–H122": 1.52}, "stiff_vibrations_per_cm": [2189, 2204, 2205], "bonded_neighbours_Å": {"As121": "H122 1.52, H124 1.52, H123 1.52", "H122": "As121 1.52"}, "bader_charges_e": {"As121": 0.75, "H122": -0.25}, "homo_lumo_gap_eV": {"r²SCAN+rVV10": 6.79, "HSE06-D3(BJ)": 6.85}}, {"state": "the path's start", "is": "a minimum", "energy_eV": -1.09, "lengths_Å": {"As121–Ga3": 2.55, "H122–Ga119": 3.52, "As121–H122": 1.5}, "stiff_vibrations_per_cm": [2236, 2260, 2261], "bonded_neighbours_Å": {"Ga3": "N17 1.93, N13 1.93, N15 1.93, As121 2.55", "Ga119": "Ga4 2.44, Ga1 2.46, Ga6 2.46", "As121": "H123 1.50, H124 1.50, H122 1.50, Ga3 2.55", "H122": "As121 1.50"}, "bader_charges_e": {"Ga3": 1.55, "Ga119": -0.04, "As121": 0.71, "H122": -0.21, "sum over the atoms from the gas": 0.09}, "gap_eV": {"r²SCAN+rVV10": 1.24, "HSE06-D3(BJ)": 1.73}, "dipole_e_Å": 1.4}, {"state": "the saddle", "is": "a saddle", "energy_eV": -0.53, "lengths_Å": {"As121–Ga3": 2.46, "H122–Ga119": 2.08, "As121–H122": 1.74}, "angles_deg": {"H122–As121–Ga3": 91, "As121–H122–Ga119": 129}, "imaginary_wavenumber_per_cm": 773, "stiff_vibrations_per_cm": [2138, 2235], "bonded_neighbours_Å": {"Ga3": "N15 1.94, N17 1.95, N13 1.97, As121 2.46", "Ga119": "Ga4 2.44, Ga6 2.45, Ga1 2.56", "As121": "H124 1.50, H123 1.51, H122 1.74, Ga3 2.46", "H122": "As121 1.74"}, "bader_charges_e": {"Ga3": 1.49, "Ga119": 0.04, "As121": 0.34, "H122": -0.11, "sum over the atoms from the gas": -0.19}, "gap_eV": {"r²SCAN+rVV10": 1.1, "HSE06-D3(BJ)": 1.57}, "dipole_e_Å": 1.28}, {"state": "the path's end", "is": "a minimum", "energy_eV": -1.82, "lengths_Å": {"As121–Ga3": 2.45, "H122–Ga119": 1.82, "As121–H122": 3.16}, "stiff_vibrations_per_cm": [1373, 2143, 2168], "bonded_neighbours_Å": {"Ga3": "N15 1.98, N17 1.99, N13 2.00, As121 2.45", "Ga119": "H122 1.82, Ga4 2.45, Ga6 2.46, Ga1 2.86", "As121": "H123 1.52, H124 1.52, Ga3 2.45", "H122": "Ga1 1.70, Ga119 1.82"}, "bader_charges_e": {"Ga3": 1.36, "Ga119": 0.28, "As121": 0.2, "H122": -0.45, "sum over the atoms from the gas": -0.77}, "gap_eV": {"r²SCAN+rVV10": 1.01, "HSE06-D3(BJ)": 1.49}, "dipole_e_Å": 1.09, "other_bonds_since_the_reactants": "Ga1–H122 formed"}]}, "structures": {"about": "Positions in Å of the reacting groups and the atoms that hold them, with the vacuum along +z. The slab is periodic in its plane, so two bonded atoms may be printed a cell apart. The minima and saddles are r²SCAN+rVV10's.", "the path's start": "Ga1 3.67 0.02 16.53; Ga3 0.92 1.59 16.34; Ga4 6.40 1.59 16.53; Ga6 3.67 3.16 16.53; N13 1.84 -0.01 15.80; N15 -0.93 1.59 15.80; N17 1.84 3.19 15.80; Ga119 4.61 1.59 18.18; As121 0.91 1.59 18.89; H122 1.59 0.44 19.59; H123 -0.42 1.57 19.58; H124 1.57 2.75 19.59", "the saddle": "Ga1 3.68 0.03 16.46; Ga3 0.90 1.60 16.44; Ga4 6.41 1.57 16.49; Ga6 3.66 3.17 16.51; N13 1.84 0.00 15.80; N15 -0.93 1.59 15.80; N17 1.83 3.19 15.80; Ga119 4.65 1.66 18.17; As121 1.27 1.35 18.85; H122 2.86 0.68 18.56; H123 0.05 0.98 19.67; H124 1.58 2.70 19.44", "the path's end": "Ga1 3.66 0.03 16.35; Ga3 0.90 1.59 16.58; Ga4 6.44 1.56 16.47; Ga6 3.61 3.17 16.45; N13 1.83 0.00 15.80; N15 -0.92 1.59 15.82; N17 1.81 3.18 15.81; Ga119 4.76 1.90 18.22; As121 1.15 1.42 19.02; H122 3.92 0.30 18.00; H123 -0.34 1.59 19.26; H124 1.40 2.91 19.18"}, "run_times": ["relaxations with the learned potential PET-MAD and D3(BJ) (120 atoms): 30 s on 8 vCPUs (Intel Xeon).", "search for the step's paths with the learned potential PET-MAD and D3(BJ) (124 atoms): 3,472 s on 16 vCPUs (AMD EPYC).", "r²SCAN+rVV10 relaxation in our DFT code, with the learned potential PET-MAD choosing the steps, 4 runs (120 to 124 atoms): 143 to 319 s each on 16 vCPUs (Intel Xeon).", "r²SCAN+rVV10 single point in our DFT code, with a search for lower electronic states, 7 runs (120 to 124 atoms): 308 to 1,055 s each on 16 vCPUs (AMD EPYC, Intel Xeon).", "r²SCAN+rVV10 relaxation of a molecule in our DFT code, with the learned potential PET-MAD choosing the steps (4 atoms): 51 s on 8 vCPUs (Intel Xeon).", "r²SCAN+rVV10 single point of a molecule in our DFT code, with a search for lower electronic states (4 atoms): 65 s on 8 vCPUs (Intel Xeon).", "r²SCAN+rVV10 search for saddles and their ends in our DFT code, with the learned potential PET-MAD choosing the steps (124 atoms): 1,756 s on 16 vCPUs (AMD EPYC).", "rev-vdW-DF2 single point of a molecule in our DFT code, with a search for lower electronic states (4 atoms): 14 s on 8 vCPUs (AMD EPYC 9755).", "RPBE single point of a molecule in our DFT code, with a search for lower electronic states (4 atoms): 12 s on 8 vCPUs (Intel Xeon).", "HSE06-D3(BJ) single point of a molecule in our DFT code, with a search for lower electronic states (4 atoms): 26 s on 8 vCPUs (Intel Xeon).", "rev-vdW-DF2 single point in our DFT code, with a search for lower electronic states (120 atoms): 226 s on 16 vCPUs (AMD EPYC).", "RPBE single point in our DFT code, with a search for lower electronic states (120 atoms): 245 s on 16 vCPUs (AMD EPYC).", "HSE06-D3(BJ) single point in our DFT code, with a search for lower electronic states (120 atoms): 26 s on one H200.", "rev-vdW-DF2 single points on 3 structures in our DFT code, with a search for lower electronic states (124 atoms): 626 s on 16 vCPUs (AMD EPYC).", "RPBE single points on 3 structures in our DFT code, with a search for lower electronic states (124 atoms): 568 s on 16 vCPUs (AMD EPYC).", "HSE06-D3(BJ) single points on 3 structures in our DFT code, with a search for lower electronic states (124 atoms): 96 s on one H100.", "r²SCAN+rVV10 force constants by finite differences in our DFT code, 4 runs (120 to 124 atoms): 1,445 to 3,169 s each on 16 vCPUs (AMD EPYC, Intel Xeon, Intel Xeon 6975P-C).", "r²SCAN+rVV10 force constants by finite differences in our DFT code (4 atoms): 99 s on 8 vCPUs (Intel Xeon)."]}